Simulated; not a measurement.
{"formula": "Ti5Mo", "space_group": "P4/mmm", "property": "relaxed structure and formation energy", "method": {"name": "r²SCAN", "program": "dft", "known_error": "On alloys and other crystals with few anions or none in our tests, it missed measured formation enthalpies by 0.05 eV per atom and volumes by 1.5% on average. Its competing phases and elements may have used any of our builds. Put on one zero, their energies agreed within 0.13 meV per atom in nine of ten, but about one magnetic run in fifty ended in another state."}, "notes": ["A learned potential took the relaxation's first steps, and DFT finished it. No distortion of lower symmetry was looked for, except any that an order of spins or orbitals brings, so the crystal may be unstable against one.", "The hull is built from a list of measured and predicted phases of these elements, in the same method. Most of those were relaxed by a learned potential and then loosely by DFT, which in a few left the potential's cell as it was.", "In our tests the cohesive energies of 22 transition metals missed by 0.4 eV per atom on average, and a compound carries its elements' errors in proportion.", "The states at the Fermi level are averaged over about 0.1 eV.", "A label such as Ti1 counts that element's sites, in the structure's order.", "The formation energy is relative to ω-Ti (lower in r²SCAN than its usual form) and bcc Mo.", "r²SCAN can give a metal moments that are too large, or that the real one lacks, and can choose the wrong order."], "structure": {"cell": {"a": 3.161, "c": 10.239}, "sites": [["Ti", "1a", 0, 0, 0], ["Ti", "2g", 0, 0, 0.3546], ["Ti", "2h", 0.5, 0.5, 0.1743], ["Mo", "1d", 0.5, 0.5, 0.5]], "relaxed_in": "r²SCAN", "before_relaxation": {"source": "a calculated one from the Alexandria database", "space_group": "P4/mmm", "cell": {"a": 3.163, "c": 10.12}, "sites": [["Ti", "1a", 0, 0, 0], ["Ti", "2g", 0, 0, 0.3524], ["Ti", "2h", 0.5, 0.5, 0.1734], ["Mo", "1d", 0.5, 0.5, 0.5]]}}, "values": {"formation_energy_eV_per_atom": 0.036, "energy_above_hull_meV_per_atom": 80, "cohesive_energy_eV_per_atom": 4.81, "band_gap_eV": 0.0, "states_at_fermi_level_per_eV_per_atom": 1.51, "unenhanced_sommerfeld_coefficient_mJ_per_K2_per_mol_of_atoms": 3.57, "density_g_per_cm3": 5.44, "volume_Å3_per_atom": 17.05, "magnetic_order": "antiferromagnetic", "kind_of_order_is_decided_in_this_method": true, "net_moment_μB_per_formula_unit": 0.0, "dimensions_of_bonding": 3, "is_polar": false, "nearest_neighbours_Å": {"Ti–Mo": 2.69, "Ti–Ti": 2.86}, "neighbours": {"Ti1": "12 Ti (8 at 2.86 and 4 at 3.16 Å)", "Ti2": "4 Mo at 2.69 Å and 9 Ti (4 at 2.90, 1 at 2.98 and 4 at 3.16 Å)", "Ti3": "12 Ti (4 at 2.86, 4 at 2.90 and 4 at 3.16 Å) and 1 Mo at 3.33 Å", "Mo": "10 Ti (8 at 2.69 and 2 at 3.33 Å) and 4 Mo at 3.16 Å"}, "lowest_mixture_of_other_formulas": [{"formula": "Ti2Mo", "space_group": "C2/m", "share_of_atoms": 0.5, "formation_energy_eV_per_atom": -0.087, "structure_is_by_analogy": true}, {"formula": "Ti", "share_of_atoms": 0.5}], "energy_above_that_mixture_meV_per_atom": 80}, "notes_on_the_results": {"notes": ["Another structure of this formula, one from Alexandria in space group P-1, lies 47 meV per atom below the crystal. That structure has a formation energy of −0.011 eV per atom and 16.8 Å³ per atom, and is listed with 6 atoms in its primitive cell. On its own mesh of k-points, that structure's gap is zero in r²SCAN."]}, "run_times": {"relaxation_and_ground_state": ["The learned potential PET-MAD, first guess at the structure, which DFT may not use (6 atoms): 13 s on 4 vCPUs (AMD EPYC).", "r²SCAN single point, 20 runs: from 9 s (6 atoms, 384 k-points, light settings) to 82 s (12 atoms, 192 k-points, spin-polarised, light settings) on 4 vCPUs (Intel Xeon), summing to 10 min.", "r²SCAN single point (12 atoms, 432 k-points, spin-polarised): 21 s on 16 vCPUs (Intel Xeon).", "r²SCAN relaxation (6 atoms, 392 k-points, 7 steps): 25 s on 4 vCPUs (Intel Xeon).", "r²SCAN relaxation, 3 runs: from 10 s (6 atoms, 864 k-points, 5 steps) to 38 s (12 atoms, 196 k-points, spin-polarised, 6 steps) on 16 vCPUs (Intel Xeon), summing to 65 s.", "r²SCAN single point with band energies (12 atoms, 432 k-points, bands at 115 k-points, spin-polarised): 46 s on 16 vCPUs (Intel Xeon).", "Together these used 78 vCPU-minutes."]}}